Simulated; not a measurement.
{"formula": "CsK2BO3", "space_group": "Pmmn", "property": "orbital make-up of the electronic states", "method": {"name": "r²SCAN, with Löwdin's projections of the states", "program": "our DFT code", "known_error": "In our tests on 61 crystals, our DFT code and VASP agreed within 0.05 eV on a centre and 1 point on a share nine times in ten, but another choice of orbitals often changes a share by 10 to 60% of itself, and typically moves a centre by 0.1 eV, or by 0.3 for an early metal's d and 0.7 for a metal's p."}, "notes": ["Our DFT code projects the states on free atoms' orbitals, made orthogonal by Löwdin's method, and our own script averages over energy, so counts and shares are approximate.", "A shell's centre is the mean energy of the middle 80% of its filled states, over all its element's atoms, and its marks are the means around their 10% and 90% points. Its count includes its share of the bonds, so a formally empty shell has one too.", "What a shell has below the lowest energy that is counted, as in the 2s bands of N, O and F, is left out, so its count can be short.", "Energies are from the valence-band top, and states are counted down to −12 eV, or −17 for Cs 5p and K 3p. A shell may have gaps between its marks, so its centre is a mean and needn't be a level. Weight in a distant band can pull a mark far out, and the centre too.", "The shares of the highest filled and the lowest empty state are means over any states that are degenerate with them. Those within 0.3 eV can differ, since a flatter band nearby can outweigh that state.", "The empty d shell of Cs isn't projected on, so the other atoms' shares take in part of that weight.", "These states are calculated without spin–orbit coupling, which would split Cs 5p.", "The remaining notes are on the crystal's structure and ground state.", "The gap in r²SCAN is typically 20 to 30% too narrow, by our tests."], "caution": "Some of these results are doubtful; see the notes after them.", "values": {"filled_shells": {"Cs 5p": {"electrons_per_atom": 5.9, "centre_eV": -8.33, "lower_mark_eV": -8.5, "upper_mark_eV": -8.1}, "K 3p": {"electrons_per_atom": 5.9, "centre_eV": -13.04, "lower_mark_eV": -13.3, "upper_mark_eV": -12.7}, "B 2p": {"electrons_per_atom": 1.1, "centre_eV": -3.71, "lower_mark_eV": -4.6, "upper_mark_eV": -3.4}, "O 2p": {"electrons_per_atom": 5.1, "centre_eV": -2.11, "lower_mark_eV": -4.6, "upper_mark_eV": -0.5}}, "shares_within_0.3_eV_of_the_valence_band_top_percent": {"O 2p": 96, "the rest": 4}, "shares_within_0.3_eV_of_the_conduction_band_bottom_percent": {"O 2p": 2, "the rest": 98}, "shares_of_the_highest_filled_state_percent": {"O 2p": 98, "the rest": 2}, "shares_of_the_lowest_empty_state_percent": {"the rest": 100}}, "structure": {"origin_choice": 2, "cell": {"a": 6.128, "b": 6.764, "c": 6.175}, "sites": [["Cs", "2a", 0.25, 0.25, 0.0913], ["K", "4e", 0.25, 0.5198, 0.6276], ["B", "2b", 0.25, 0.75, 0.1955], ["O", "2b", 0.25, 0.75, 0.9713], ["O", "4f", 0.5541, 0.25, 0.6883]], "relaxed_in": "r²SCAN", "starting_structure": "a calculated one, made by putting other elements into a structure from the Materials Project or the Crystallography Open Database and relaxing it with the learned potential PET-OMat"}, "ground_state": {"method": "r²SCAN", "program": "our DFT code", "energy_above_hull_meV_per_atom": 0, "magnetic_order": "none"}, "notes_on_the_results": {"notes": ["The highest energy at which Cs 5p holds most of the states is −8.02 eV, and the next band begins 2.65 eV above that. The highest energy at which K 3p holds most of the states is −12.62 eV, and the next band begins 3.95 eV above that.", "The rest of the states lies in shells that aren't named, such as most elements' outer s, or in no orbital, as between the atoms. At the conduction-band bottom it is so large that the named shells are a poor description. Most metals' empty p shells aren't projected on, so their neighbours' counts and shares take in part of that weight."]}, "run_times": {"this_property": ["Our DFT code, r²SCAN single point with density of states (14 atoms, 4×4×4 k-mesh, 648-point k-mesh for the density of states): 15 s on 16 vCPUs (AMD EPYC)."]}}